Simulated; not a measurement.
{"formula": "SrCa3Ti4O12", "space_group": "Pm", "property": "large polarons", "method": {"name": "r²SCAN, by Fröhlich's model and Feynman's solution of it, from the band masses, the Born charges and the vibrations at Γ", "program": "dft", "known_error": "In our tests on six simple semiconductors and halides, the electrons' coupling lay within 20% of the value that follows from measurements in five (listed by Devreese, arXiv:cond-mat/0004497) and was half of it in CuCl (whose measured phonon we took from memory), and holes, edges of d or f bands and compounds of Pb, Bi or Po weren't tested."}, "notes": ["Masses are in electron masses, at the polar phonons' energy from each band edge, and α is the Fröhlich coupling. The model leaves out short-range forces, which can trap a carrier whatever its α.", "The remaining notes are on the crystal's structure and ground state.", "The gap in r²SCAN is typically 20 to 30% too narrow, by our tests."], "caution": "Some of these results are doubtful; see the notes after them.", "structure": {"cell": {"a": 5.421, "b": 7.679, "c": 5.462, "beta": 89.87}, "sites": [["Sr", "1a", -0.0031, 0, -0.0026], ["Ca", "1a", 0.4854, 0, 0.5129], ["Ca", "1b", 0.497, 0.5, 0.4457], ["Ca", "1b", 0.9851, 0.5, 0.9358], ["Ti", "2c", 0.4865, 0.252, 0.9775], ["Ti", "2c", 0.9892, 0.2535, 0.4719], ["O", "1a", 0.5466, 0, 0.9554], ["O", "1a", 0.926, 0, 0.4778], ["O", "1b", 0.0665, 0.5, 0.4864], ["O", "1b", 0.4225, 0.5, 0.0045], ["O", "2c", 0.2179, 0.2267, 0.7586], ["O", "2c", 0.2865, 0.2126, 0.267], ["O", "2c", 0.7154, 0.291, 0.6954], ["O", "2c", 0.7848, 0.2871, 0.1919]], "relaxed_in": "r²SCAN", "starting_structure": "a calculated one from the Materials Project"}, "values": {"electron_frohlich_coupling": 2.44, "electron_polaron_binding_meV": 212, "electron_polaron_mass_m_e": 1.8, "hole_frohlich_coupling": null, "hole_polaron_binding_meV": null, "hole_polaron_mass_m_e": null, "mean_longitudinal_polar_phonon_meV": 84}, "ground_state": {"method": "r²SCAN", "program": "dft", "energy_above_hull_meV_per_atom": 11, "magnetic_order": "none"}, "notes_on_the_results": {"notes": ["ε∞ is 5.58 and ε₀ is too large to be sure of, and 1/ε∞ − 1/ε₀, as a mean over directions, is 0.178. The longitudinal polar modes that screen most lie between 59 and 97 meV.", "Electrons: the conductivity mass is 0.94, and α uses ⟨√m⟩² = 1.1, over 2 bands. Summed over the polar modes, α is 2.44, and with a mean phonon of 84 meV the length √(ħ/2mω) is 6.4 Å. The polaron is bound by 212 meV, and its mass is 1.8. With the band's anisotropy, the coupling adds to the polaron's mass, to first order, as α = 3.38 would in a round band. The bands' mixing, which is left out, would make the polaron heavier. By direction and band, the masses run from about 0.56 to 9.1 or more, so one mass stands for them only roughly. Another valley, 0.10 eV further from the gap, is left out.", "Holes: the conductivity mass is 3.2, and α uses ⟨√m⟩² = 3.9. Summed over the polar modes, α is 4.55, and with a mean phonon of 85 meV the length √(ħ/2mω) is 3.4 Å. The polaron is bound by 412 meV, and its mass is 15. With the band's anisotropy, the coupling adds to the polaron's mass, to first order, as α = 5.80 would in a round band. By direction and band, the masses run from about 1.9 to 50 or more, so one mass stands for them only roughly. The polaron's mass is unsure, since at so strong a coupling it rises steeply with any error in α, and the carrier may trap itself. Many carriers would lie further from the edge than the band was followed, so the conductivity mass and the polaron's mass are rough. None of these numbers for the holes counts as a value, since in r²SCAN another valley, or a flat stretch of the band, lies within 0.05 eV of their edge, and the model leaves that out.", "Each band within 0.12 eV of an edge is calculated out to 0.4 Å⁻¹ from it, and interpolated smoothly between the calculated directions. The conductivity mass is from the carriers' mean squared speed in those bands, by Boltzmann's weights. Their kT is set to two fifths of the phonons' energy, so that a parabolic band's current would be carried at that energy.", "For the coupling and the range of masses, a band is taken as a parabola in each direction, which understates α and the polaron's mass where it flattens further out. Where it doesn't reach the phonons' energy, the parabola is fitted where it comes nearest to that, and is rough. In the coupling, a split-off band counts by its Boltzmann factor at 300 K, or is left out if it's over 0.04 eV away and flat in some direction. A polaron's mass is the conductivity mass times the factor that Feynman's whole solution gives for the ellipsoid that best fits its band.", "The lowest vibration at Γ, at 17 cm⁻¹, is too near zero to tell whether the crystal would distort.", "The stiffness against its softest strain is too small, or too uncertain, to tell whether the structure is mechanically stable."]}, "run_times": {"this_property": ["r²SCAN DFPT Γ-point phonons, permittivity and Born charges with their ground state (20 atoms, 72 k-points, further k-points of its own for the field's response): 9.6 min on 4 vCPUs (Intel Xeon Platinum 8488C).", "r²SCAN DFPT Γ-point phonons with their ground state (20 atoms, 240 k-points): 3.6 min on 16 vCPUs (AMD EPYC).", "r²SCAN single point with band energies, 2 runs (20 atoms, 36 k-points, bands at 105 k-points): 22 to 34 s each on 16 vCPUs (Intel Xeon).", "r²SCAN single point with band energies, 4 runs (20 atoms, 36 k-points): from 30 s (bands at 15 k-points) to 46 s (bands at 20 k-points) on 4 vCPUs (Intel Xeon), summing to 2.4 min.", "r²SCAN single point with band energies (20 atoms, 36 k-points, bands at 169 k-points): 1.8 min on 4 vCPUs (Intel Xeon).", "Together these used 2.1 vCPU-hours."]}}